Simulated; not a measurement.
{"property": "core-level binding energies and their shifts (XPS)", "surface": "hydroxylated α-Al₂O₃(0001), with 15.3 bridging OH per nm²", "species": "SnCl2 (tin dichloride), adsorbed whole. Its Sn is bonded to 1 O of the surface. It accepts 4 hydrogen bonds.", "structure_from": "r²SCAN+rVV10 in our DFT code relaxed it, after a search with a learned potential. It's the lowest structure found in which the adsorbate stays whole, and its reactions, which may lead lower, weren't searched for. In that functional it lies at -1.98 eV from the clean slab and the free adsorbate.", "series": ["Core levels after adsorption of compounds of Sn on hydroxylated α-Al₂O₃(0001), with 15.3 bridging OH per nm², changing the ligands"], "slab": "The slab was cut from the bulk crystal, with 4 Al–O₃–Al layers, of which the lowest is held. Each outer Al was replaced by three H. Its back is bare and relaxed. Here its cell has 49 Al, 84 O, 21 H, Sn and 2 Cl in all, on 1.37 nm², which makes 0.73 of the added species per nm².", "definition": "A binding energy is the energy that takes one electron out of that atom's core shell, with the other electrons relaxed and the nuclei held, as in the main line of an X-ray photoelectron spectrum (XPS). It counts from the clean face's vacuum level, with the substrate's own lines held where they are on the clean face, as spectra are aligned in practice. A measured spectrum counts from the sample's Fermi level, and so lies several eV lower, so it's the distances between the lines here, the substrate's included, that compare with one. A shift is this line less the other, so that a positive one is a higher binding energy. Its initial-state part is the change in the depth of the shell's Kohn–Sham level without a hole, and its final-state part is the rest, which is negative where the hole is better screened. Satellites, multiplets and vibrations are left out.", "method": "Plane-wave PAW DFT in VASP 6.6.1, in r²SCAN, HSE06 and PBEsol, all on that one structure, with a cutoff of 450 eV, real-space projectors, Gaussian smearing of 0.05 eV, the Γ point, and the Coulomb kernel cut off across the vacuum. The PAW files are Al_GW, O, H, Sn_d and Cl_GW. Each energy is the difference of two self-consistent total energies, with and without the hole (ΔSCF). The hole is spherical and has no spin, and the rest of the core is frozen. The runs have no spin. The electron leaves the slab. Our own classical correction turns the thin slab, with a hole in every cell, into a thick solid with one hole. It treats the hole as a charge in a layered dielectric (after Komsa and Pasquarello, Phys. Rev. Lett. 110, 095505, 2013), whose permittivity is the slab's own answer to a field in r²SCAN. With a hole the bands' fillings are held, with few or no empty bands, so VASP's warnings of too few bands and of their order are expected. The energy is minimised until a step gains under 3 meV, or for at most 16 steps (twice, if those still gain over 30), in PBEsol from the ground state's orbitals, and then in each other functional from the last one's. That aims at the state which grows out of the ground state, though where the hole pulls an empty level down, electrons can drift into it. Charges are Bader's, from critic2, and count the hole's own. They're only a rough guide to a shift, since a hole makes its atom's basin swell, and the border between two atoms of one element moves easily. So a species' gain of Bader electrons overstates what the hole draws from the slab, most of all where its atom is bonded to the surface. A bond here is a distance within about 0.4 Å of the sum of two covalent radii.", "scale": "The calculation gives only differences, so each functional is made to match one measured line of each element, which no shift depends on: Sn 3d5/2 at 484.9 eV from the Fermi level in white tin (as given by the X-Ray Data Booklet), with HSE06 made to match r²SCAN on SnMe4 gas instead; Cl 2p3/2 at 207.39 eV in HCl gas (as given by Beach, 1985); O 1s at 539.9 eV in H2O gas (as given by Ozaki et al., 2016); Al 2p3/2 at 72.7 eV from the Fermi level in aluminium (as given by Preobrajenski et al., 2021), with HSE06 made to match r²SCAN on AlCl3 gas instead. ", "known_errors": "Our lab check was on OH, water and small molecules on oxides, half of them on TiO₂. r²SCAN missed 14 measured shifts between two lines of one element in one sample by 0.30 eV on average, or 11% of their mean size (HSE06 by 0.31 eV and PBEsol by 0.29 eV), and by 1.1 at most, and had the right sign in 14 of the 14 of 0.2 eV or more. It missed 4 distances between lines of unlike elements by 0.34 eV on average, or 0.16% (HSE06 by 0.26 eV and PBEsol by 0.53 eV), and by 0.5 at most. That met our own marks. It had no case like this one, with such a species on this sort of substrate, so these values' errors may be larger. The scale of Sn and Al is set in a metallic crystal, and carries over to other materials less well. On such scales r²SCAN's binding energies of gases were off from measurements by -0.1 to +0.1 eV for Sn, -1.2 to -0.3 eV for Ti, -1.1 to -0.3 eV for Cr, +0.3 to +0.4 eV for Fe and +0.2 to +0.9 eV for Co (at most 0.3%), and no other element was tested. A distance between such a line and another element's has that error too, and shifts between like compounds should be surer. On the molecules by which we chose the PAW files, r²SCAN's shifts differed on average from those of all-electron PySCF, whose whole core relaxes, by 0.03 eV for Sn (1%; 5 molecules; 0.17 eV in the final-state part alone), 0.09 eV for Cl (3%; 7 molecules; 0.03 eV in the final-state part alone), 0.03 eV for O (2%; 8 molecules; 0.05 eV in the final-state part alone) and 0.15 eV for Al (6%; 6 molecules; 0.09 eV in the final-state part alone). In tests on a few insulators and semiconductors, a line moved by 0.03 eV on average and 0.16 at most with the holes twice as far apart, at the same coverage (21 holes, in PBEsol); by 0.03 eV on average and 0.10 at most with a thicker slab (9 holes, in PBEsol); by 0.01 eV on average and 0.08 at most with a finer k-mesh (15 holes, in PBEsol); by 0.03 eV on average and 0.13 at most with a cutoff of 600 eV and exact projectors (9 holes, in r²SCAN). Between our thin slabs of one compound, the distance of the substrate's own lines from each other varies by up to about 0.4 eV (0.7 in SrTiO₃). No shift of a surface species from a free molecule was checked against measurements, and such a one also has the error of the face's vacuum level. The lines are for this coverage, and include the field of the species in the other cells. In three PBEsol tests outside metals, a quarter of the coverage moved a line by 0.14 to 0.37 eV, or 14 to 27% of the species' change to the vacuum level. A line also depends on its structure: bonds 0.02 Å shorter moved one molecule's Hf 4f by 0.22 eV.", "substrate": {"about": "Its own lines are of a hole on one atom near the clean slab's middle, which is only 4 Å under its outermost atoms, moved by their initial-state shifts to the mean of that element's atoms there.", "binding_energy_eV": {"Al 2p3/2": {"r²SCAN": 77.52, "HSE06": 77.42, "PBEsol": 77.28}, "O 1s": {"r²SCAN": 534.24, "HSE06": 534.16, "PBEsol": 534.34}}, "standard_deviation_of_those_atoms'_levels_in_r²SCAN_eV": {"Al": 0.13, "O": 0.04}, "electronic_permittivity_in_the_slab's_middle_in_r²SCAN": 3.1, "change_of_the_vacuum_level_from_the_clean_face's_in_r²SCAN_eV": 1.25}, "lines": [{"line": "Sn 3d5/2", "atom": "Sn1", "which_is": "Sn in SnCl2, bonded to 2 Cl, and to O of the surface", "atoms_like_it_with_itself": 1, "bond_lengths_ang": {"Cl": [2.6, 2.61], "surface O": [2.24]}, "height_over_the_clean_face's_outermost_heavy_atom_ang": 2.0, "binding_energy_eV": {"r²SCAN": 490.88, "HSE06": 490.99, "PBEsol": 490.68}, "shifts": [{"from": "free SnCl2's Sn bonded to 2 Cl", "eV": {"r²SCAN": -3.34, "HSE06": -3.35, "PBEsol": -3.37}, "initial-state_part_in_r²SCAN_eV": -2.19, "final-state_part_in_r²SCAN_eV": -1.15}], "in_r²SCAN": {"bader_charge_without_and_with_the_hole_e": [1.34, 1.75], "species'_gain_of_bader_electrons_with_the_hole": 0.28, "correction_for_the_hole's_images_already_included_eV": 2.43}}, {"line": "Cl 2p3/2", "atom": "Cl2", "which_is": "Cl in SnCl2, bonded to Sn", "atoms_like_it_with_itself": 2, "bond_lengths_ang": {"Sn": [2.6]}, "hydrogen_bonds": ["accepted from O, 2.23 Å from the H", "accepted from O, 2.40 Å from the H"], "height_over_the_clean_face's_outermost_heavy_atom_ang": 2.7, "binding_energy_eV": {"r²SCAN": 202.18, "HSE06": 202.13, "PBEsol": 202.26}, "shifts": [{"from": "free SnCl2's Cl bonded to Sn", "eV": {"r²SCAN": -2.98, "HSE06": -3.0, "PBEsol": -2.95}, "initial-state_part_in_r²SCAN_eV": -2.02, "final-state_part_in_r²SCAN_eV": -0.96}], "in_r²SCAN": {"bader_charge_without_and_with_the_hole_e": [-0.71, 0.02], "species'_gain_of_bader_electrons_with_the_hole": 0.16, "correction_for_the_hole's_images_already_included_eV": 2.5}}, {"line": "O 1s", "atom": "O3", "which_is": "surface O bonded to H and 2 Al, and to Sn of the species", "atoms_like_it_with_itself": 1, "bond_lengths_ang": {"H": [0.98], "Al": [1.89, 2.02], "species Sn": [2.24]}, "hydrogen_bonds": ["donated to O, 2.00 Å from the H", "donated to O, 2.10 Å from the H"], "height_over_the_clean_face's_outermost_heavy_atom_ang": 0.0, "binding_energy_eV": {"r²SCAN": 536.13, "HSE06": 536.05, "PBEsol": 536.07}, "shifts": [{"from": "the substrate's own line", "eV": {"r²SCAN": 1.89, "HSE06": 1.89, "PBEsol": 1.73}, "initial-state_part_in_r²SCAN_eV": 1.65, "final-state_part_in_r²SCAN_eV": 0.24}], "in_r²SCAN": {"bader_charge_without_and_with_the_hole_e": [-1.49, -0.96], "correction_for_the_hole's_images_already_included_eV": 2.26}}], "agreement_of_the_functionals": {"shifts_whose_sign_they_agree_on": 3, "shifts_whose_sign_they_disagree_on": 0, "their_mean_span": "0.08 eV, or 3% of the shifts' mean size"}, "clean_face's_top_atoms'_binding_energies_in_r²SCAN_eV": ["O bonded to H and 2 Al, 0.0 Å deep: 535.89", "O bonded to 4 Al, 2.2 Å deep: 534.48"], "structure": {"about": "In Å, with z along the outward normal. The atoms with lines are numbered, and the rest of the species and the slab's nearest atoms follow.", "cell_ang": [[12.576, 0.0, 0.0], [-6.288, 10.891, 0.0], [0.0, 0.0, 20.0]], "atoms": ["Sn1 0.00 0.00 0.00", "Cl2 -0.23 -2.51 0.66", "O3 -0.77 -0.69 -1.98", "Cl -2.49 0.27 0.73", "H -0.58 -1.65 -2.05", "Al -2.34 -0.24 -2.94", "Al 0.39 0.31 -3.30", "H -2.83 1.16 -1.13", "H 1.00 -2.98 -1.14", "H -1.71 -3.22 -1.10", "O 1.74 -0.24 -2.01", "H -3.25 -1.37 -1.08", "O 0.10 1.73 -2.03", "O -1.20 0.72 -4.17", "O -2.04 -1.68 -4.15", "O 0.78 -1.29 -4.17", "O -2.67 1.30 -2.08", "O -3.45 -1.34 -2.02", "H -0.81 2.10 -2.04", "O 1.01 -2.86 -2.10", "O -1.81 -3.35 -2.05", "H 2.47 0.40 -1.94", "H 0.30 -5.08 -1.12", "Al 2.19 -1.77 -2.91", "H -5.19 1.14 -1.11", "Al -0.52 -2.32 -5.01", "Al -3.22 -2.84 -3.19"]}, "run_times": ["the ground state of a slab in VASP, in PBEsol and then r²SCAN and then HSE06, with its answer to a field (157 atoms): 1,369 s on 16 vCPUs (AMD EPYC).", "a core hole of a slab in VASP, in PBEsol and then r²SCAN and then HSE06, 3 runs (157 atoms): 680 to 1,061 s each on 16 vCPUs (Intel Xeon)."]}